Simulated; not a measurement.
{"formula": "Mg5RhPd4", "space_group": "P4/mmm", "property": "plasma frequency and Fermi velocity", "method": {"name": "r²SCAN", "program": "The DFT code and BoltzTraP2 26.3.1", "known_error": "In our tests on 28 metals, its plasma frequencies missed the measured ones by 13% in the median and were mostly too high, most of all in the magnets Fe and FeSn, at 1.7 and 2.6 times the measured."}, "notes": ["BoltzTraP2 interpolated the bands from 2189 irreducible k-points. The sums over the Fermi surface are at 300 K, without spin–orbit coupling. The plasma frequency is Drude's, unscreened. All electrons are taken to have one mean free path λ, which isn't calculated. Correlations that make electrons heavier are left out."], "values": {"plasma_frequency_eV": 5.34, "rms_fermi_velocity_1e5_m_per_s": 8.04, "resistivity_times_mean_free_path_1e-16_ohm_m2": 15.0, "lowest_plasma_frequency_eV": 4.94, "highest_plasma_frequency_eV": 5.54, "resistivity_times_mean_free_path_along_best_axis_1e-16_ohm_m2": 13.2, "resistivity_times_mean_free_path_along_worst_axis_1e-16_ohm_m2": 20.6}, "structure": {"cell": {"a": 3.171, "c": 15.369}, "sites": [["Mg", "1a", 0, 0, 0], ["Mg", "2g", 0, 0, 0.2017], ["Mg", "2g", 0, 0, 0.4049], ["Rh", "1d", 0.5, 0.5, 0.5], ["Pd", "2h", 0.5, 0.5, 0.1005], ["Pd", "2h", 0.5, 0.5, 0.3012]], "relaxed_in": "r²SCAN", "starting_structure": "a calculated one from the Alexandria database"}, "ground_state": {"method": "r²SCAN", "program": "dft", "energy_above_hull_meV_per_atom": 6, "magnetic_order": "none"}, "notes_on_the_results": {"notes": ["The plasma frequency is 5.54 eV in the ab plane and 4.94 along c, with a root mean square of 5.34. On their own k-mesh, these sums have 0.26 states per eV and atom at the Fermi level.", "The resistivity times λ is 13.2 × 10⁻¹⁶ Ω m² in the ab plane and 20.6 along c, with a harmonic mean of 15.0."]}, "run_times": {"this_property": ["r²SCAN single point with band energies (10 atoms, 288 k-points, bands at 63 k-points): 18 s on 4 vCPUs (AMD EPYC).", "r²SCAN single point with band energies, 9 runs (10 atoms, 288 k-points): from 8 s (bands at 144 k-points) to 21 s (bands at 840 k-points) on 16 vCPUs (AMD EPYC), summing to 2.5 min.", "BoltzTraP2, band interpolation and Boltzmann transport, 5 runs (10 atoms, 10 bands): from 12 s (330 irreducible k-points) to 44 s (2,189 irreducible k-points) on 4 vCPUs (AMD EPYC), summing to 1.7 min.", "Together these used 48 vCPU-minutes."]}}